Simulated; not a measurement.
{"formula": "CrGa2", "space_group": "P4/mmm", "property": "electric field gradients and quadrupole couplings", "method": {"name": "r²SCAN", "program": "dft", "known_error": "In our tests on 74 crystals, none a known magnet or with a U, 83 quadrupole couplings lay typically 10% from the measured ones, but small ones can be far off, and in four salts with nearly degenerate d orbitals Fe's Mössbauer splittings were mostly 1.6 to 3 times too large."}, "notes": ["The gradients are for atoms at rest. Vzz is the tensor's principal value of largest size. A coupling is the size of eQVzz/h, for the isotope's tabulated quadrupole moment Q (Stone, IAEA, INDC(NDS)-0833, 2021).", "The gradients are those of the magnetic state, whose order, uneven filling of the orbitals or slight distortion can give a site a gradient or an asymmetry that the structure's symmetry forbids. Where it makes a site's atoms differ, the largest is given. An NQR line leaves out the hyperfine field of that order, which would split it.", "The remaining notes are on the crystal's structure and ground state.", "r²SCAN puts the magnetic metals Cr, Fe and Co too low in energy beside many of their compounds, so one that has been made can seem unstable, most of all where that element is among its competing phases.", "r²SCAN can give a metal moments that are too large, or that the real one lacks, and can choose the wrong order.", "r²SCAN's large moments on Cr made several metals' volumes over 5% too large in our tests."], "caution": "Some of these results are doubtful; see the notes after them.", "structure": {"cell": {"a": 4.379, "c": 2.682}, "sites": [["Cr", "1a", 0, 0, 0], ["Ga", "2e", 0, 0.5, 0.5]], "relaxed_in": "r²SCAN", "starting_structure": "a calculated one from the Open Quantum Materials Database"}, "values": {"sites": {"Cr": {"Vzz_1e21_V_per_m2": -3.28, "asymmetry": 0.0, "isotope": "53Cr", "quadrupole_coupling_size_MHz": 11.9, "highest_NQR_line_MHz": 5.95}, "Ga": {"Vzz_1e21_V_per_m2": 14.0, "asymmetry": 0.63, "Vzz_axis": "at right angles to c", "isotope": "69Ga", "quadrupole_coupling_size_MHz": 57.7, "highest_NQR_line_MHz": 30.7}}}, "ground_state": {"method": "r²SCAN", "program": "dft", "energy_above_hull_meV_per_atom": 37, "magnetic_order": "antiferromagnetic"}, "notes_on_the_results": {"notes": ["By Löwdin's projections, Ga's p orbital along the axis of Vzz holds 0.52 electrons, and the two across it 0.80 each on average. These counts move charge from anions to cations, so they compare only between sites with like neighbours, and to about 0.03 electron. In our tests such counts followed large changes of a gradient, but not always those of about 10%.", "At Cr, a coarser mesh of k-points may change the gradient by up to a quarter, or by 0.04 × 10²¹ V/m² where it is small."]}, "run_times": {"this_property": ["r²SCAN single point with electric field gradients, 2 runs (6 atoms, spin-polarised): 12 s (1,792 k-points) and 23 s (3,718 k-points) on 16 vCPUs (AMD EPYC).", "r²SCAN single point (6 atoms, 864 k-points, spin-polarised): 26 s on 4 vCPUs (AMD EPYC).", "Together these used 11 vCPU-minutes."]}}